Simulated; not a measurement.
{"formula": "SrZn3Al2", "space_group": "Cmcm", "property": "optical response and colour of a metal", "method": {"name": "r²SCAN", "program": "dft", "known_error": "In our tests on 21 metals, its reflectance near 633 nm missed the measured one by 4 percentage points in the median, but by 19 to 28 in copper, TiN and AuAl₂, and in an earlier test by 38 in VN."}, "notes": ["The spectrum is that of independent particles, without local fields or spin–orbit coupling. The free electrons' damping isn't calculated, but taken as 0.1 eV. The transitions between bands are smeared by 0.1 eV, and their lifetimes, which would smooth peaks and dips, are left out.", "A reflectance is a flat surface's at normal incidence, and the colour is that of its mirror reflection in daylight. They and ε are means over polarisations. The film is free-standing and has that mean ε, and the sunlight is AM1.5G. The sphere is far smaller than the wavelength, and a value for a range is a mean over photon energy.", "The lowest plasmon is taken as the first energy at which ε₁ rises through zero with an ε₂ under 2, or under 5 if that zero is sharp. The strongest peak of energy loss can lie far higher. Over 8 eV ε₁ often grazes zero, so the plasmon can be many eV wide, and another zero could have counted. Its energy hasn't been tested against measurement."], "values": {"unscreened_plasma_energy_of_free_electrons_eV": 4.08, "least_unscreened_plasma_energy_over_polarisations_eV": 2.65, "polarisation_of_plasmon_and_onset": "along c", "lowest_plasmon_eV": 11.67, "interband_onset_eV": null, "reflectance_percent": {"450 nm": 70, "550 nm": 69, "633 nm": 67, "650 nm": 66}, "permittivity_at_633_nm": {"ε1": -7.6, "ε2": 37}, "interband_ε2": {"0.5 eV": 44, "0.75 eV": 46, "1 eV": 43, "1.25 eV": 37, "1.5 eV": 47, "2 eV": 36, "3 eV": 14, "5 eV": 3.8}, "plasmonic_quality_−ε1/ε2_at_633_nm": 0.21, "colour_CIELAB": {"L*": 86, "a*": -1, "b*": -1, "C*": 1}, "sunlight_absorbed_by_an_opaque_piece_percent": 33, "daylight_through_a_10_nm_film_percent": 12, "width_of_hyperbolic_range_eV": 0.0, "absorption_of_a_small_sphere_in_water_um2_per_um3": {"400 to 700 nm": 9.6, "700 to 1350 nm": 3.1}, "mean_interband_ε2_from_800_to_2500_nm": 43}, "structure": {"cell": {"a": 10.245, "b": 8.33, "c": 5.492}, "sites": [["Sr", "4c", 0, 0.175, 0.25], ["Zn", "4c", 0, 0.5721, 0.25], ["Zn", "8g", 0.1737, 0.7832, 0.25], ["Al", "8e", 0.2888, 0, 0]], "relaxed_in": "r²SCAN", "starting_structure": "a calculated one from the Alexandria database"}, "ground_state": {"method": "r²SCAN", "program": "dft", "energy_above_hull_meV_per_atom": 60, "magnetic_order": "none"}, "notes_on_the_results": {"notes": ["The free electrons' plasma energy is 4.08 eV (2.6 along a, 4.3 along b and 5.0 along c). The plasmon is given for light polarised along c, where the crystal conducts best. That polarisation's ε₁ first rises through zero at 1.26 eV, but with an ε₂ of 40 that is too damped to count as a plasmon. The lowest zero that is sharp, or has little loss, is the plasmon at 11.67 eV.", "Up to 8 eV, the mean ε₂ of the transitions between bands has a local peak of 47 at 1.6 eV. For light polarised along c, the ε₂ of the transitions between bands is already over 1 at 0.3 eV, the lowest energy that is looked at, so no onset is given. A clear window, in which it stays under 1 just above the plasmon, is looked for only where the plasmon lies under 5 eV.", "At 633 nm, by axis, ε is −6.0 + 33i along a, 0.16 + 40i along b and −17 + 36i along c. Depending on the polarisation, it reflects 65% along a, 64% along b and 72% along c, a contrast of 7 points by the unrounded values.", "The absorption of a small sphere of it in water has no strong, clear peak between 0.5 and 5 eV, but rises to 120 μm² per μm³ by 5 eV. The sphere's plasmon needs ε₁ near −3.5 and a small ε₂.", "From 0.34 eV to 1.26 eV, ε₁ is negative for one polarisation and positive for another, and that is the widest of several such stretches. But to count as hyperbolic it has to be larger in size than ε₂ in both, and no such range is 0.05 eV wide. Within that stretch it comes nearest at 0.51 eV, where ε is 26 + 42i along a, −30 + 45i along b and −50 + 81i along c."]}, "run_times": {"this_property": ["r²SCAN single point with independent-particle optics (12 atoms, 288 k-points, 144-point k-mesh for the optics, 131 bands, k·p interpolation between the k-points): 1.7 min on 4 vCPUs (AMD EPYC)."]}}